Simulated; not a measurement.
{"formula": "BaNi5InP2", "space_group": "P4/mmm", "property": "orbital make-up of the electronic states", "method": {"name": "r²SCAN, with Löwdin's projections of the states", "program": "our DFT code", "known_error": "In our tests on 61 crystals, our DFT code and VASP agreed within 0.05 eV on a centre and 1 point on a share nine times in ten, but another choice of orbitals often changes a share by 10 to 60% of itself, and typically moves a centre by 0.1 eV, or by 0.3 for an early metal's d and 0.7 for a metal's p."}, "notes": ["Our DFT code projects the states on free atoms' orbitals, made orthogonal by Löwdin's method, and our own script averages over energy, so counts and shares are approximate.", "A shell's centre is the mean energy of the middle 80% of its filled states, over all its element's atoms, and its marks are the means around their 10% and 90% points. Its count includes its share of the bonds, so a formally empty shell has one too.", "Energies are from the Fermi level, and states are counted down to −12 eV, or −17 for Ba 5p, In 5s, In 5p and P 3p. A shell may have gaps between its marks, so its centre is a mean and needn't be a level. Weight in a distant band can pull a mark far out, and the centre too.", "Densities of states are of both spins, and are converged to about 5%, except beside narrow peaks and in dips. Those at the Fermi level are averaged over about 0.1 eV, so beside a steep edge they take in its tail.", "The rest of the states lies in shells that aren't named, such as most elements' outer s, or in no orbital, as between the atoms. Most metals' empty p shells aren't projected on, so their neighbours' counts and shares take in part of that weight.", "The empty d shell of Ba is projected on for the shares, and not for the counts.", "The d shell of Ba is wide enough to take in part of the neighbours' states, so its weight at the Fermi level can be too high.", "These states are calculated without spin–orbit coupling, which would split Ba 5p and In 5p."], "structure": {"cell": {"a": 3.958, "c": 9.103}, "sites": [["Ba", "1a", 0, 0, 0], ["Ni", "1d", 0.5, 0.5, 0.5], ["Ni", "4i", 0, 0.5, 0.3147], ["In", "1b", 0, 0, 0.5], ["P", "2h", 0.5, 0.5, 0.2155]], "relaxed_in": "r²SCAN", "starting_structure": "a calculated one, made by putting other elements into a structure from the Materials Project or the Crystallography Open Database and relaxing it with the learned potential PET-OMat"}, "values": {"filled_shells": {"Ba 5p": {"electrons_per_atom": 6.0, "centre_eV": -13.71, "lower_mark_eV": -14.2, "upper_mark_eV": -12.6}, "Ni 3d": {"electrons_per_atom": 8.9, "centre_eV": -1.93, "lower_mark_eV": -3.8, "upper_mark_eV": -0.8}, "In 5s": {"electrons_per_atom": 1.3, "centre_eV": -6.91, "lower_mark_eV": -8.2, "upper_mark_eV": -3.1}, "In 5p": {"electrons_per_atom": 2.6, "centre_eV": -3.75, "lower_mark_eV": -7.0, "upper_mark_eV": -1.7}, "P 3p": {"electrons_per_atom": 4.1, "centre_eV": -4.15, "lower_mark_eV": -6.0, "upper_mark_eV": -1.0}}, "states_at_the_fermi_level_per_eV_per_atom": 0.59, "mean_states_per_eV_per_atom_in_ranges_from_the_fermi_level": {"−1.5 to 0 eV": 1.34, "−0.3 to 0 eV": 0.77, "0 to 0.3 eV": 0.53, "0 to 1.5 eV": 0.42}, "shares_at_the_fermi_level_percent": {"Ni 3d": 63, "P 3p": 16, "Ba 5d": 7, "In 5p": 4, "In 5s": 2, "the rest": 8}, "states_at_the_fermi_level_per_eV_per_atom_of_its_element": {"Ba 5d": 0.35, "Ni 3d": 0.67, "In 5s": 0.12, "In 5p": 0.19, "P 3p": 0.43}}, "ground_state": {"method": "r²SCAN", "program": "our DFT code", "energy_above_hull_meV_per_atom": 11, "magnetic_order": "none"}, "notes_on_the_results": {"notes": ["Within 1.5 eV of the Fermi level the density of states, per eV and atom and averaged over about 0.1 eV, is highest (2.27) at −1.05 eV. It stays above half of that from −2.78 to −0.73 eV, which reaches beyond those 1.5 eV. Within 1.5 eV of the Fermi level it is lowest (0.33) at the upper end of that range."]}, "run_times": {"this_property": ["Our DFT code, r²SCAN single point with density of states, 2 runs (9 atoms, 324 k-points, 2,312-point k-mesh for the density of states): 12 to 20 s each on 16 vCPUs (AMD EPYC).", "Of these, the runs added for the analysis of the shells (methods run: r²SCAN) used 5.3 vCPU-minutes.", "Of these, the runs added for the analysis of the Fermi level (methods run: r²SCAN) used 3.2 vCPU-minutes.", "A calculation may also rest on runs that weren't added for it."]}}